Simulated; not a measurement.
{"formula": "Zr3MnRu2", "space_group": "P4/mmm", "property": "relaxed structure and formation energy", "method": {"name": "r²SCAN", "program": "dft", "known_error": "On magnetic metals in our tests, it missed measured formation enthalpies by 0.08 eV per atom and volumes by 2% on average. Its competing phases and elements may have used any of our builds. Put on one zero, their energies agreed within 0.13 meV per atom in nine of ten, but about one magnetic run in fifty ended in another state."}, "notes": ["A learned potential took the relaxation's first steps, and DFT finished it. No distortion of lower symmetry was looked for, except any that an order of spins or orbitals brings, so the crystal may be unstable against one.", "The hull is built from a list of measured and predicted phases of these elements, in the same method. Most of those were relaxed by a learned potential and then loosely by DFT, which in a few left the potential's cell as it was.", "In our tests the cohesive energies of 22 transition metals missed by 0.4 eV per atom on average, and a compound carries its elements' errors in proportion.", "The states at the Fermi level are averaged over about 0.1 eV.", "A label such as Zr1 counts that element's sites, in the structure's order.", "The formation energy is relative to ω-Zr (lower in r²SCAN than its usual form), antiferromagnetic δ-Mn (lower in r²SCAN than its usual form) and hcp Ru.", "Our list of phases has no other structure of this formula, so none was compared.", "r²SCAN can give a metal moments that are too large, or that the real one lacks, and can choose the wrong order."], "caution": "Some of these results are doubtful; see the notes after them.", "structure": {"cell": {"a": 3.261, "c": 9.892}, "sites": [["Zr", "1a", 0, 0, 0], ["Zr", "2g", 0, 0, 0.3284], ["Mn", "1d", 0.5, 0.5, 0.5], ["Ru", "2h", 0.5, 0.5, 0.1633]], "relaxed_in": "r²SCAN", "before_relaxation": {"source": "a calculated one from the Alexandria database", "space_group": "P4/mmm", "cell": {"a": 3.249, "c": 9.755}, "sites": [["Zr", "1a", 0, 0, 0], ["Zr", "2g", 0, 0, 0.3395], ["Mn", "1d", 0.5, 0.5, 0.5], ["Ru", "2h", 0.5, 0.5, 0.1667]]}}, "values": {"formation_energy_eV_per_atom": -0.472, "energy_above_hull_meV_per_atom": 51, "cohesive_energy_eV_per_atom": 5.95, "band_gap_eV": 0.0, "states_at_fermi_level_per_eV_per_atom": 0.49, "unenhanced_sommerfeld_coefficient_mJ_per_K2_per_mol_of_atoms": 1.15, "density_g_per_cm3": 8.38, "volume_Å3_per_atom": 17.53, "magnetic_order": "antiferromagnetic", "kind_of_order_is_decided_in_this_method": true, "net_moment_μB_per_formula_unit": 0.0, "dimensions_of_bonding": 3, "is_polar": false, "nearest_neighbours_Å": {"Zr–Ru": 2.82, "Zr–Mn": 2.86}, "neighbours": {"Zr1": "8 Ru at 2.82 Å and 6 Zr (2 at 3.25 and 4 at 3.26 Å)", "Zr2": "4 Ru at 2.83 Å, 4 Mn at 2.86 Å and 6 Zr (1 at 3.25, 4 at 3.26 and 1 at 3.40 Å)", "Mn": "8 Zr at 2.86 Å, 4 Mn at 3.26 Å and 2 Ru at 3.33 Å", "Ru": "8 Zr (4 at 2.82 and 4 at 2.83 Å), 5 Ru (1 at 3.23 and 4 at 3.26 Å) and 1 Mn at 3.33 Å"}, "lowest_mixture_of_other_formulas": [{"formula": "ZrRu", "space_group": "Pm-3m", "share_of_atoms": 0.667, "formation_energy_eV_per_atom": -0.72, "structure_is_from": "the Materials Project"}, {"formula": "ZrMn2", "space_group": "P6_3/mmc", "share_of_atoms": 0.25, "formation_energy_eV_per_atom": -0.171, "structure_is_from": "the Materials Project"}, {"formula": "Zr", "share_of_atoms": 0.083}], "energy_above_that_mixture_meV_per_atom": 51}, "notes_on_the_results": {"notes": ["Against the structure on which the magnetic orders were first compared, the lowest one's relaxation strains the crystal by up to 2.2%."]}, "run_times": {"relaxation_and_ground_state": ["The learned potential PET-OMat, first guess at the structure, which DFT may not use (6 atoms): 13 s on 4 vCPUs (AMD EPYC).", "r²SCAN single point, 2 runs (6 atoms, spin-polarised): 13 s (100 k-points) and 24 s (432 k-points, light settings) on 4 vCPUs (AMD EPYC).", "r²SCAN relaxation, 3 runs (spin-polarised): from 13 s (6 atoms, 384 k-points, 7 steps) to 63 s (24 atoms, 108 k-points, 6 steps) on 16 vCPUs (AMD EPYC), summing to 1.7 min.", "r²SCAN single point, 8 runs (spin-polarised): from 12 s (6 atoms, 432 k-points, light settings) to 21 s (12 atoms, 200 k-points, light settings) on 4 vCPUs (AMD EPYC), summing to 2.3 min.", "r²SCAN single point, 5 runs (spin-polarised): from 13 s (12 atoms, 200 k-points, light settings) to 27 s (24 atoms, 128 k-points, light settings) on 16 vCPUs (AMD EPYC), summing to 96 s.", "r²SCAN single point with band energies (12 atoms, 484 k-points, bands at 126 k-points, spin-polarised): 29 s on 16 vCPUs (AMD EPYC).", "Together these used 73 vCPU-minutes."]}}